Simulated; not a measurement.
{"film": "amorphous GeS₂", "guest": "Mo", "charge": "+1", "method": "Plane-wave PAW DFT in our DFT code, at Γ, in fixed periodic cells with one added atom of the guest. Many starts were proposed by a learned potential, and r²SCAN found every structure here, with a cutoff of 330 eV, coarse grids and a held total spin. Energies are single points at those structures, with a free spin and the program's search for lower electronic states, in r²SCAN, r²SCAN+rVV10 and PBEsol at 570 eV, and in HSE06 and DD-PBE0 at 510 eV. (The cutoffs are smooth, and the program's warnings quote their upper ends, 10% higher.) Another method may prefer another site, spin or path than r²SCAN's. DD-PBE0 is PBE0 with 1/ε∞ of exact exchange, here 0.23. A full shell with a wide gap was tested for a magnetic state only in r²SCAN. There is no spin–orbit coupling, and no thermal or zero-point term. A cell's highest filled and lowest empty Kohn–Sham levels are given where they lie at the guest, shifted for its images, which can put them outside the gap.", "cells": "The film is modelled by 6 periodic cells, with no surface, which were chosen from 10 for a low energy and a wide gap. First a learned NEP potential quenched them from the melt at a median rate of about 0.5 K/ps under 0.3 GPa, and the learned PET-MAD-S 1.6 annealed those. r²SCAN, in an earlier build of our DFT code, then aged each by keeping whichever of over 100 local disturbances lowered it, and r²SCAN+rVV10 relaxed it to zero stress. This record uses 2 of them. ", "check_against_measurements": "This film and charge haven't been checked. In the method's main check, which it missed, singly charged ions' barriers in SiO₂ and As₂Se₃ were about a quarter too low. Six looser comparisons were from 56% too low to 31% too high, and four disputed or doubtful measurements were missed by factors of 2 to 9.", "known_errors": "Cells' barriers scatter by a median 21% of their mean. A missed chain leaves a barrier too high, and a missed site too low. Searched twice as hard from another seed, 11 barriers under 2.8 eV moved by a mean of 7% (37% at worst). Higher ones are usually too high: 11 moved by a mean of 12% (39% at worst), mostly downwards. The RPA, at r²SCAN's structures, differed from 113 full shells' barriers by a mean of 4%, and VASP's r²SCAN from 14 barriers by 1%. In cells four times as large, 9 barriers at charge +1 moved by a mean of 1.4%, and 3 other saddles weren't found again. Real films have rarer and deeper traps, and other defects, than a few small cells do.", "film_alone": {"atoms_in_a_cell": {"Ge": 34, "S": 68}, "density_g_per_cm3": 2.77, "r²SCAN_permittivity_at_Γ_as_a_median_of_three_cells": {"static": 6.29, "optical": 4.33}, "flaws_summed_over_these_cells": {"Ge with 2 bonds": 3, "Ge with 3 bonds": 2}}, "definitions": "A cell's barrier is the highest top on the lowest chain of hops found that takes the guest from its lowest site to a site at least 10 Å away, and counts from the lowest site. The search, in r²SCAN, pulled the guest from the low sites in many directions, ran elastic bands between some of them, converged the saddles that mattered, and relaxed to both sides of each. The other methods were run only at the first site and r²SCAN's one or two highest tops, so they can miss their own highest. It's that atom's own barrier, with no field and no other defect. The charge is the whole cell's, and the barrier has no correction for its images. The film's strain energy is that of its atoms as they stand, with the guest taken away, over the untouched film. Its lasting change compares the last site with the first, each emptied and relaxed. Two of the film's atoms count as bonded up to 0.33 Å over their covalent radii's sum, unless both are Si, Ge, B or P and they share two or more N, O or C neighbours. A bond is listed as broken or made only if their distance also changes by over 0.5 Å, and a metal's contacts with metals, Si or Ge aren't listed.", "this_charge's_mean_energy_over_the_stablest_at_mid-gap_eV": {"r²SCAN": 0.54, "HSE06": 0.35}, "mean_barrier_eV": {"r²SCAN": 2.62, "r²SCAN+rVV10": 2.6, "PBEsol": 2.56, "HSE06": 2.71, "DD-PBE0": 2.72}, "methods_spread_percent_of_r²SCAN's": 6, "methods_agree_on_the_cells'_order": true, "rates": {"about": "log₁₀ of the rate a second of such a move, from each method's mean barrier, with an assumed prefactor of 10¹³ a second, no field, and the film and the charge unchanged. An error of 0.2 eV is 1.5 powers of ten at 400 °C.", "100 °C": {"r²SCAN": -22.4, "r²SCAN+rVV10": -22.1, "PBEsol": -21.6, "HSE06": -23.6, "DD-PBE0": -23.7, "r²SCAN's_slowest_and_fastest_cells": [-28.8, -16.0]}, "400 °C": {"r²SCAN": -6.6, "r²SCAN+rVV10": -6.5, "PBEsol": -6.2, "HSE06": -7.3, "DD-PBE0": -7.4, "r²SCAN's_slowest_and_fastest_cells": [-10.2, -3.1]}}, "by_cell": {"cell 1": {"search": "8 paths that a learned potential proposed, 424 pulls (83 of them drawing together atoms of the film that had lost a bond) and 13 bands met 333 sites and 30 converged saddles, in 23,236 force calls, of which the last 8,211 gained little or nothing.", "barrier_eV": {"r²SCAN": 3.1, "r²SCAN+rVV10": 3.07, "PBEsol": 2.58, "HSE06": 3.29, "DD-PBE0": 3.31}, "r²SCAN": {"lowest_site": {"film's_bonds_changed": {"broken": {"Ge–S": 1, "S–S": 1}, "made": {"Ge–S": 2}}, "neighbours_Å": "S 2.39, S 2.45, S 2.47, S 2.58, S 2.61, S 2.69", "guest's_Bader_charge_e": 1.41, "cell's_moment_μB": 3.0, "guest's_Hirshfeld_moment_μB": 2.24, "highest_filled_level": {"share_on_the_guest": 0.35}, "film's_strain_energy_eV": 2.71, "atoms_within_3.6_Å_of_the_guest_xyz": "S 0.66 2.01 -1.12; S 1.91 -1.23 -0.94; S 1.48 0.09 1.98; S -1.39 -2.09 0.58; S -1.07 -0.46 -2.34; S -1.65 1.81 1.11; Ge 2.44 0.87 -1.68; Ge -1.86 -2.51 -1.59"}, "highest_top": {"distance_from_the_lowest_site_Å": 7.2, "film's_bonds_changed_since_then": {"broken": {"Ge–S": 4}, "made": {"Ge–S": 3, "Ge–Ge": 1}}, "neighbours_Å": "S 2.38, S 2.42, S 2.43, S 2.49, S 2.65, Ge 2.88", "guest's_Bader_charge_e": 1.4, "cell's_moment_μB": 3.0, "guest's_Hirshfeld_moment_μB": 2.27, "lowest_empty_level": {"share_on_the_guest": 0.37}, "film's_strain_energy_eV": 4.34, "atoms_within_3.6_Å_of_the_guest_xyz": "S 1.50 -1.07 -1.50; S 0.18 -1.00 2.19; S 1.10 2.10 0.51; S -0.99 1.15 -1.97; S -1.84 -1.58 -1.06; Ge -0.32 -0.98 -2.69; Ge 0.37 2.96 -1.54"}, "hops": [{"top_eV": 2.08, "top_is": "the highest point of a pull or a band, as no saddle converged", "neighbours_at_the_top_Å": "S 2.21, S 2.32, S 2.61", "next_site_eV": 1.07, "neighbours_there_Å": "S 2.37, S 2.40, S 2.40, S 2.56, S 2.67", "guest_moves_Å": 4.9, "film's_largest_move_Å": 3.5, "lesser_sites_passed": 8}, {"top_eV": 2.11, "neighbours_at_the_top_Å": "S 2.31, S 2.40, S 2.45, S 2.65, S 2.67, S 3.17", "next_site_eV": 0.75, "neighbours_there_Å": "S 2.39, S 2.42, S 2.42, S 2.53, S 2.56, S 2.73", "guest_moves_Å": 3.5, "film's_largest_move_Å": 5.4, "lesser_sites_passed": 6}, {"top_eV": 2.29, "neighbours_at_the_top_Å": "S 2.34, S 2.40, S 2.50, S 2.54, Ge 2.67", "next_site_eV": 1.37, "neighbours_there_Å": "S 2.40, S 2.45, S 2.53, S 2.56, S 2.58, Ge 2.66", "guest_moves_Å": 2.7, "film's_largest_move_Å": 1.9, "lesser_sites_passed": 2}, {"top_eV": 2.92, "top_is": "the highest point of a pull or a band, as no saddle converged", "neighbours_at_the_top_Å": "S 2.34, S 2.48, S 2.52, S 2.54, S 2.82", "next_site_eV": 2.12, "neighbours_there_Å": "S 2.46, S 2.48, S 2.50, S 2.51, S 2.55, S 2.69, Ge 2.95", "guest_moves_Å": 3.0, "film's_largest_move_Å": 2.5, "lesser_sites_passed": 2}, {"top_eV": 3.1, "neighbours_at_the_top_Å": "S 2.38, S 2.42, S 2.43, S 2.49, S 2.65, Ge 2.88", "next_site_eV": 1.13, "neighbours_there_Å": "S 2.40, S 2.46, S 2.50, S 2.54, S 2.54, S 2.71", "guest_moves_Å": 2.9, "film's_largest_move_Å": 2.7, "lesser_sites_passed": 2}, {"top_eV": 2.33, "neighbours_at_the_top_Å": "S 2.33, S 2.35, S 2.36, S 2.45", "next_site_eV": 2.24, "neighbours_there_Å": "S 2.37, S 2.38, S 2.46, S 2.48, S 2.64", "guest_moves_Å": 2.5, "film's_largest_move_Å": 1.5}], "film's_bonds_changed_at_the_end": {"broken": {"Ge–S": 3}, "made": {"Ge–S": 3}}, "lasting_change_in_the_film_eV": -1.18}}, "cell 2": {"search": "7 paths that a learned potential proposed, 210 pulls (34 of them drawing together atoms of the film that had lost a bond) and 8 bands met 198 sites and 39 converged saddles, in 11,462 force calls, of which the last 3,863 gained little or nothing.", "barrier_eV": {"r²SCAN": 2.14, "r²SCAN+rVV10": 2.14, "PBEsol": 2.53, "HSE06": 2.13, "DD-PBE0": 2.13}, "r²SCAN": {"lowest_site": {"film's_bonds_changed": {"broken": {"Ge–S": 2}, "made": {"Ge–S": 1}}, "neighbours_Å": "S 2.36, S 2.43, S 2.50, S 2.52, S 2.55", "guest's_Bader_charge_e": 1.39, "cell's_moment_μB": 3.0, "guest's_Hirshfeld_moment_μB": 2.29, "lowest_empty_level": {"share_on_the_guest": 0.35}, "film's_strain_energy_eV": 2.83, "atoms_within_3.6_Å_of_the_guest_xyz": "S -0.15 1.57 1.75; S 0.31 -2.22 0.95; S -2.44 -0.55 -0.12; S 2.51 0.08 -0.17; S -0.51 1.96 -1.55; Ge -0.08 3.23 0.32; Ge -2.69 1.23 -1.51; Ge 2.65 -1.89 1.37"}, "highest_top": {"distance_from_the_lowest_site_Å": 4.1, "film's_bonds_changed_since_then": {"broken": {"Ge–S": 1}, "made": {"Ge–S": 2}}, "neighbours_Å": "S 2.44, S 2.46, S 2.47", "guest's_Bader_charge_e": 1.15, "cell's_moment_μB": 3.0, "guest's_Hirshfeld_moment_μB": 3.44, "film's_strain_energy_eV": 1.35, "atoms_within_3.6_Å_of_the_guest_xyz": "S -1.84 -0.74 -1.42; S -1.56 -0.57 1.81; S 2.24 1.02 -0.19; Ge -3.30 -1.09 0.34; S -0.23 1.60 -3.18"}, "hops": [{"top_eV": 2.08, "neighbours_at_the_top_Å": "S 2.31, S 2.42, S 2.45, S 2.51", "next_site_eV": 0.9, "neighbours_there_Å": "S 2.37, S 2.49, S 2.52, S 2.56, S 2.72", "guest_moves_Å": 3.0, "film's_largest_move_Å": 3.6, "lesser_sites_passed": 7}, {"top_eV": 2.14, "neighbours_at_the_top_Å": "S 2.44, S 2.46, S 2.47", "next_site_eV": 1.28, "neighbours_there_Å": "S 2.54, S 2.57, Ge 2.58, S 2.60, S 2.69", "guest_moves_Å": 3.8, "film's_largest_move_Å": 1.5, "lesser_sites_passed": 3}, {"top_eV": 2.02, "neighbours_at_the_top_Å": "S 2.43, Ge 2.54, S 2.57, S 2.61, Ge 2.79, S 2.90", "next_site_eV": 1.21, "neighbours_there_Å": "S 2.46, S 2.48, Ge 2.55, S 2.57, S 2.61, S 2.70, Ge 2.77", "guest_moves_Å": 1.8, "film's_largest_move_Å": 0.7}, {"top_eV": 1.93, "neighbours_at_the_top_Å": "S 2.39, S 2.50, S 2.55, S 2.57, Ge 2.79, Ge 2.87, S 2.93", "next_site_eV": 0.78, "neighbours_there_Å": "S 2.35, S 2.42, S 2.45, S 2.55, S 2.80", "guest_moves_Å": 1.8, "film's_largest_move_Å": 2.8, "lesser_sites_passed": 5}, {"top_eV": 1.22, "top_is": "the highest point of a pull or a band, as no saddle converged", "neighbours_at_the_top_Å": "S 2.30, S 2.42, S 2.42, S 2.49, S 2.61", "next_site_eV": 0.68, "neighbours_there_Å": "S 2.28, S 2.29, S 2.41, S 2.42, S 2.64", "guest_moves_Å": 0.5, "film's_largest_move_Å": 0.9}, {"top_eV": 1.96, "neighbours_at_the_top_Å": "S 2.31, S 2.32, S 2.38, S 3.05, Ge 3.05, S 3.10", "next_site_eV": 1.82, "neighbours_there_Å": "S 2.33, S 2.38, S 2.45, S 2.62, S 2.90", "guest_moves_Å": 2.5, "film's_largest_move_Å": 2.3, "lesser_sites_passed": 1}], "film's_bonds_changed_at_the_end": {"broken": {"Ge–S": 3}, "made": {"Ge–S": 3}}, "lasting_change_in_the_film_eV": 0.41}}}, "doubts": ["Some of these results are doubtful; see the notes after them."], "notes_on_the_results": {"doubts": ["At the lowest site in cell 1, the guest binds to or undoes a flaw of the cell's own (Ge with 2 bonds), which may hold some of the charge, and may be rarer in a real film.", "In cell 1 the guest leaves the film damaged, so a lower way probably exists, which may be a collective one.", "At the highest top in cell 2, in r²SCAN and PBEsol, a hole lies in the film, or in a new bond between its anions.", "At the lowest site in cell 2, the guest binds to or undoes a flaw of the cell's own (Ge with 3 bonds), which may hold some of the charge, and may be rarer in a real film."]}, "run_times": ["further relaxations at one charge, in r²SCAN at the searches' cutoff, in our DFT code, 2 runs (103 atoms): 8,161 to 8,762 s each on 16 vCPUs (AMD EPYC 9755, Intel Xeon).", "a stretch of the search for hops, in r²SCAN at the searches' cutoff, in our DFT code, 4 runs (103 atoms): 3,165 to 11,229 s each on 16 vCPUs (AMD EPYC, Intel Xeon).", "a stretch of the search for hops, in r²SCAN at the searches' cutoff, in our DFT code, 3 runs (103 atoms): 480 to 4,135 s each on one H100.", "searches for saddles and their ends with a learned potential, and not DFT, 4 runs (103 atoms): 736 to 884 s each on one shared H100.", "saddles from proposed paths, in r²SCAN at the searches' cutoff, in our DFT code, 2 runs (103 atoms): 389 to 593 s each on one H100.", "bands that could complete a lower chain, in r²SCAN at the searches' cutoff, in our DFT code (103 atoms): 83 s on one H100.", "single points in r²SCAN, with the search for lower states, in our DFT code, 8 runs (102 to 103 atoms): 266 to 2,809 s each on 8 vCPUs (AMD EPYC, AMD EPYC 9755, Intel Xeon).", "single points in r²SCAN, then r²SCAN+rVV10, then PBEsol, with the search for lower states, in our DFT code, 6 runs (103 atoms): 319 to 1,599 s each on 8 vCPUs (AMD EPYC, Intel Xeon).", "single points in HSE06, then DD-PBE0, with the search for lower states, in our DFT code, 4 runs (103 atoms): 44 to 54 s each on one H100.", "relaxations of the film with the guest taken out, in r²SCAN at the searches' cutoff, in our DFT code, 2 runs (102 atoms): 1,322 to 1,628 s each on 4 vCPUs (Intel Xeon).", "single points in HSE06, then DD-PBE0, with the search for lower states, in our DFT code, 2 runs (103 atoms): 1,386 to 2,954 s each on 16 vCPUs (AMD EPYC, Intel Xeon)."]}